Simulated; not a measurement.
{"formula": "BaY6Si3B6O24F2", "space_group": "P3m1", "property": "orbital make-up of the electronic states", "method": {"name": "r²SCAN, with Löwdin's projections of the states", "program": "our DFT code", "known_error": "In our tests on 61 crystals, our DFT code and VASP agreed within 0.05 eV on a centre and 1 point on a share nine times in ten, but another choice of orbitals often changes a share by 10 to 60% of itself, and typically moves a centre by 0.1 eV, or by 0.3 for an early metal's d and 0.7 for a metal's p."}, "notes": ["Our DFT code projects the states on free atoms' orbitals, made orthogonal by Löwdin's method, and our own script averages over energy, so counts and shares are approximate.", "A shell's centre is the mean energy of the middle 80% of its filled states, over all its element's atoms, and its marks are the means around their 10% and 90% points. Its count includes its share of the bonds, so a formally empty shell has one too.", "What a shell has below the lowest energy that is counted, as in the 2s bands of N, O and F, is left out, so its count can be short.", "Energies are from the valence-band top, and states are counted down to −12 eV, or −17 for Ba 5p. A shell may have gaps between its marks, so its centre is a mean and needn't be a level. Weight in a distant band can pull a mark far out, and the centre too.", "The shares of the highest filled and the lowest empty state are means over any states that are degenerate with them. Those within 0.3 eV can differ, since a flatter band nearby can outweigh that state.", "The rest of the states lies in shells that aren't named, such as most elements' outer s, or in no orbital, as between the atoms. At the lowest empty state it is so large that the named shells are a poor description. Most metals' empty p shells aren't projected on, so their neighbours' counts and shares take in part of that weight.", "The empty d shell of Ba is projected on for the shares, and not for the counts.", "The d shells of Ba and Y are wide enough to take in part of the neighbours' states, so their weight in the filled states can be too high.", "These states are calculated without spin–orbit coupling, which would split Ba 5p.", "The remaining notes are on the crystal's structure and ground state.", "The gap in r²SCAN is typically 20 to 30% too narrow, by our tests."], "structure": {"cell": {"a": 10.644, "c": 4.687}, "sites": [["Ba", "1a", 0, 0, -0.0074], ["Y", "3d", 0.2151, 0.7849, 0.0511], ["Y", "3d", 0.7842, 0.2158, 0.0038], ["Si", "3d", 0.4927, 0.5073, 0.6022], ["B", "6e", 0.2505, 0.0002, 0.5223], ["O", "3d", 0.1105, 0.8895, 0.4007], ["O", "3d", 0.4262, 0.5738, 0.8221], ["O", "3d", 0.5694, 0.4306, 0.7713], ["O", "3d", 0.856, 0.144, 0.4076], ["O", "6e", 0.002, 0.263, 0.8243], ["O", "6e", 0.0261, 0.3922, 0.3806], ["F", "1b", "1/3", "2/3", 0.2585], ["F", "1c", "2/3", "1/3", 0.2064]], "relaxed_in": "r²SCAN", "starting_structure": "a calculated one from the Materials Project"}, "values": {"filled_shells": {"Ba 5p": {"electrons_per_atom": 5.9, "centre_eV": -9.97, "lower_mark_eV": -10.1, "upper_mark_eV": -8.8}, "Y 4d": {"electrons_per_atom": 1.1, "centre_eV": -2.71, "lower_mark_eV": -5.2, "upper_mark_eV": -0.7}, "Si 3p": {"electrons_per_atom": 0.9, "centre_eV": -4.04, "lower_mark_eV": -6.2, "upper_mark_eV": -2.2}, "B 2p": {"electrons_per_atom": 1.0, "centre_eV": -5.04, "lower_mark_eV": -7.5, "upper_mark_eV": -2.7}, "O 2p": {"electrons_per_atom": 5.0, "centre_eV": -2.46, "lower_mark_eV": -5.9, "upper_mark_eV": -0.4}, "F 2p": {"electrons_per_atom": 5.6, "centre_eV": -3.27, "lower_mark_eV": -4.1, "upper_mark_eV": -2.0}}, "shares_within_0.3_eV_of_the_valence_band_top_percent": {"O 2p": 95, "Y 4d": 2, "Ba 5d": 1, "the rest": 2}, "shares_within_0.3_eV_of_the_conduction_band_bottom_percent": {"Y 4d": 60, "O 2p": 5, "Ba 5d": 5, "Si 3p": 1, "F 2p": 1, "the rest": 27}, "shares_of_the_highest_filled_state_percent": {"O 2p": 97, "Y 4d": 1, "the rest": 1}, "shares_of_the_lowest_empty_state_percent": {"Y 4d": 42, "Ba 5d": 5, "O 2p": 4, "Si 3p": 2, "F 2p": 1, "the rest": 46}}, "ground_state": {"method": "r²SCAN", "program": "our DFT code", "energy_above_hull_meV_per_atom": 0, "magnetic_order": "none"}, "notes_on_the_results": {"notes": ["The highest energy at which Ba 5p holds most of the states is −9.91 eV, and the next band begins 0.90 eV above that."]}, "run_times": {"this_property": ["Our DFT code, r²SCAN single point with density of states, 2 runs (42 atoms, 54 k-points, 432-point k-mesh for the density of states): 72 to 96 s each on 16 vCPUs (AMD EPYC).", "Of these, the runs added for the analysis of the shells (methods run: r²SCAN) used 26 vCPU-minutes.", "Of these, the runs added for the analysis of the band edges (methods run: r²SCAN) used 19 vCPU-minutes.", "A calculation may also rest on runs that weren't added for it."]}}